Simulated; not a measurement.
{"formula": "HfO2", "space_group": "Pbca", "property": "orbital make-up of the electronic states", "method": {"name": "r²SCAN, with Löwdin's projections of the states", "program": "our DFT code", "known_error": "In our tests on 61 crystals, our DFT code and VASP agreed within 0.05 eV on a centre and 1 point on a share nine times in ten, but another choice of orbitals often changes a share by 10 to 60% of itself, and typically moves a centre by 0.1 eV, or by 0.3 for an early metal's d and 0.7 for a metal's p."}, "notes": ["Our DFT code projects the states on free atoms' orbitals, made orthogonal by Löwdin's method, and our own script averages over energy, so counts and shares are approximate.", "A shell's centre is the mean energy of the middle 80% of its filled states, over all its element's atoms, and its marks are the means around their 10% and 90% points. Its count includes its share of the bonds, so a formally empty shell has one too.", "What a shell has below the lowest energy that is counted, as in the 2s bands of N, O and F, is left out, so its count can be short.", "Energies are from the valence-band top, and states are counted down to −12 eV. A shell may have gaps between its marks, so its centre is a mean and needn't be a level. Weight in a distant band can pull a mark far out, and the centre too.", "The shares of the highest filled and the lowest empty state are means over any states that are degenerate with them. Those within 0.3 eV can differ, since a flatter band nearby can outweigh that state.", "The rest of the states lies in shells that aren't named, such as most elements' outer s, or in no orbital, as between the atoms. Most metals' empty p shells aren't projected on, so their neighbours' counts and shares take in part of that weight.", "These states are calculated without spin–orbit coupling, which would split Hf 5d.", "The remaining notes are on the crystal's structure and ground state.", "The measured crystal that matches it was made under high pressure, and may be only metastable at normal pressure.", "A real form can lie above another if it is made at high pressure or temperature. DFT can also misrank two forms, as r²SCAN puts rutile above anatase, and hcp Co above bcc.", "The gap in r²SCAN is typically 20 to 30% too narrow, by our tests."], "values": {"filled_shells": {"Hf 5d": {"electrons_per_atom": 1.6, "centre_eV": -3.33, "lower_mark_eV": -4.8, "upper_mark_eV": -1.3}, "O 2p": {"electrons_per_atom": 4.9, "centre_eV": -2.29, "lower_mark_eV": -4.5, "upper_mark_eV": -0.5}}, "shares_within_0.3_eV_of_the_valence_band_top_percent": {"O 2p": 95, "Hf 5d": 3, "the rest": 2}, "shares_within_0.3_eV_of_the_conduction_band_bottom_percent": {"Hf 5d": 88, "O 2p": 8, "the rest": 4}, "shares_of_the_highest_filled_state_percent": {"O 2p": 98, "the rest": 1}, "shares_of_the_lowest_empty_state_percent": {"Hf 5d": 89, "O 2p": 6, "the rest": 5}}, "structure": {"cell": {"a": 5.063, "b": 10.012, "c": 5.23}, "sites": [["Hf", "8c", 0.2453, 0.1155, 0.0351], ["O", "8c", 0.0023, 0.0229, 0.7385], ["O", "8c", 0.1275, 0.7102, 0.3742]], "relaxed_in": "r²SCAN", "starting_structure": "a measured one from the Crystallography Open Database"}, "ground_state": {"method": "r²SCAN", "program": "our DFT code", "energy_above_hull_meV_per_atom": 15, "magnetic_order": "none"}, "notes_on_the_results": {"notes": ["The remaining notes are on the crystal's structure and ground state.", "The crystal lies 15 meV per atom above another structure of this formula, a measured one (COD 1528988) in space group P2_1/c."]}, "run_times": {"this_property": ["Our DFT code, r²SCAN single point with density of states (24 atoms, 75 k-points, 726-point k-mesh for the density of states): 78 s on 16 vCPUs (AMD EPYC)."]}}